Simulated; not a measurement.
{"formula": "NaSb5O8", "space_group": "P-1", "property": "spin–orbit splittings at the band edges", "method": {"name": "r²SCAN with spin–orbit coupling", "program": "dft", "known_error": "In our tests on 11 semiconductors with no atom heavier than tellurium, r²SCAN's split-off energies were typically 5% under the measured ones (in Carrier and Wei, arXiv:cond-mat/0403409), while its gaps are usually too narrow, and its spin splittings have had only one test against measurement (Sakano et al., arXiv:1205.3005)."}, "notes": ["The bands, and so the gap, were made self-consistent with spin–orbit coupling, with no atom moved.", "The crystal has an inversion, which with time reversal keeps every level twofold, so no band's spins are split.", "Coordinates of k are in the reciprocal axes of the conventional cell.", "The remaining notes are on the crystal's structure and ground state.", "The gap in r²SCAN is typically 20 to 30% too narrow, by our tests."], "structure": {"cell": {"a": 7.274, "b": 7.371, "c": 9.759, "alpha": 74.65, "beta": 73.89, "gamma": 86.58}, "sites": [["Na", "2i", 0.2447, 0.4378, 0.4645], ["Sb", "2i", 0.0369, 0.3949, 0.1645], ["Sb", "2i", 0.0366, 0.8184, 0.2261], ["Sb", "2i", 0.2425, 0.9401, 0.474], ["Sb", "2i", 0.3998, 0.2394, 0.8259], ["Sb", "2i", 0.4784, 0.6949, 0.8401], ["O", "2i", 0.0055, 0.8888, 0.4214], ["O", "2i", 0.041, 0.5485, 0.3167], ["O", "2i", 0.0529, 0.3618, 0.9383], ["O", "2i", 0.2525, 0.1912, 0.6986], ["O", "2i", 0.3091, 0.1898, 0.3365], ["O", "2i", 0.3217, 0.4537, 0.0749], ["O", "2i", 0.3541, 0.7986, 0.3143], ["O", "2i", 0.4387, 0.5142, 0.7337]], "relaxed_in": "r²SCAN", "starting_structure": "a measured one from the Crystallography Open Database"}, "values": {"r²SCAN_gap_without_the_coupling_eV": 3.05, "r²SCAN_gap_with_the_coupling_eV": 3.04, "valence_top_at": "Γ", "conduction_bottom_at": "zone-boundary point k = (0, 0, 0.5)", "valence_spin_splitting_meV": 0, "valence_spin_splitting_coefficient_α_eV_Å": 0, "conduction_spin_splitting_meV": 0, "conduction_spin_splitting_coefficient_α_eV_Å": 0}, "ground_state": {"method": "r²SCAN", "program": "dft", "energy_above_hull_meV_per_atom": 0, "magnetic_order": "none"}, "notes_on_the_results": {"notes": ["Without the coupling, neither edge is a threefold level that lies clear of the other bands, so no split-off energy is given."]}, "run_times": {"this_property": ["r²SCAN+SOC single point with band energies (28 atoms, 24 k-points, with a search for the band edges over many further k-points): 32 s on 16 vCPUs (AMD EPYC)."]}}